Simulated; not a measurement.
{"formula": "HfIrPdAl", "space_group": "F-43m", "property": "optical response and colour of a metal", "method": {"name": "r²SCAN", "program": "dft", "known_error": "In our tests on 21 metals, its reflectance near 633 nm missed the measured one by 4 percentage points in the median, but by 19 to 28 in copper, TiN and AuAl₂, and in an earlier test by 38 in VN."}, "notes": ["The spectrum is that of independent particles, without local fields or spin–orbit coupling. The free electrons' damping isn't calculated, but taken as 0.1 eV. The transitions between bands are smeared by 0.1 eV, and their lifetimes, which would smooth peaks and dips, are left out.", "A reflectance is a flat surface's at normal incidence, and the colour is that of its mirror reflection in daylight. They and ε are means over polarisations. The film is free-standing and has that mean ε, and the sunlight is AM1.5G. The sphere is far smaller than the wavelength, and a value for a range is a mean over photon energy. The dip is the lowest clear local minimum from 390 to 750 nm, and its place is only rough.", "The lowest plasmon is taken as the first energy at which ε₁ rises through zero with an ε₂ under 2, or under 5 if that zero is sharp. The strongest peak of energy loss can lie far higher. Over 8 eV ε₁ often grazes zero, so the plasmon can be many eV wide, and another zero could have counted. Its energy hasn't been tested against measurement."], "structure": {"cell": {"a": 6.341}, "sites": [["Hf", "4a", 0, 0, 0], ["Ir", "4c", 0.25, 0.25, 0.25], ["Pd", "4d", 0.75, 0.75, 0.75], ["Al", "4b", 0.5, 0.5, 0.5]], "relaxed_in": "r²SCAN", "starting_structure": "a calculated one from the Alexandria database"}, "values": {"unscreened_plasma_energy_of_free_electrons_eV": 4.99, "lowest_plasmon_eV": 16.2, "interband_onset_eV": null, "reflectance_percent": {"450 nm": 33, "550 nm": 37, "633 nm": 46, "650 nm": 45}, "permittivity_at_633_nm": {"ε1": 0.54, "ε2": 13}, "dip_in_reflectance": {"wavelength_nm": 490, "reflectance_percent": 32}, "interband_ε2": {"0.5 eV": 43, "0.75 eV": 54, "1 eV": 37, "1.25 eV": 15, "1.5 eV": 9.8, "2 eV": 12, "3 eV": 9.2, "5 eV": 12}, "colour_CIELAB": {"L*": 69, "a*": 8, "b*": 7, "C*": 10}, "sunlight_absorbed_by_an_opaque_piece_percent": 45, "daylight_through_a_10_nm_film_percent": 43, "absorption_of_a_small_sphere_in_water_um2_per_um3": {"400 to 700 nm": 17, "700 to 1350 nm": 8.9}, "mean_interband_ε2_from_800_to_2500_nm": 33}, "ground_state": {"method": "r²SCAN", "program": "dft", "energy_above_hull_meV_per_atom": 48, "magnetic_order": "none"}, "notes_on_the_results": {"notes": ["The mean ε₁ first rises through zero at 1.72 eV, but with an ε₂ of 8.1 that is too damped to count as a plasmon. The lowest zero that is sharp, or has little loss, is the plasmon at 16.20 eV.", "Up to 8 eV, the mean ε₂ of the transitions between bands has local peaks of 54 at 0.7 eV, 13 at 2.0 eV, 13 at 3.6 eV and 14 at 5.4 eV. It is already over 1 at 0.3 eV, the lowest energy that is looked at, so no onset is given. A clear window, in which it stays under 1 just above the plasmon, is looked for only where the plasmon lies under 5 eV.", "Between 0.5 and 5 eV, a small sphere of it in water absorbs with its most prominent peak at 1.66 eV, where its cross-section for each volume is 23 μm² per μm³ and ε is −2.9 + 7.6i. By 5 eV that cross-section has risen further, to 30. The sphere's plasmon needs ε₁ near −3.5 and a small ε₂."]}, "run_times": {"this_property": ["r²SCAN single point with independent-particle optics (4 atoms, 1,024 k-points, 68 bands, k·p interpolation between the k-points): 24 s on 4 vCPUs (AMD EPYC)."]}}